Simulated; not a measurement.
{"formula": "Ba2BiFeS5", "space_group": "Pnma", "property": "sound speeds, the Debye temperature, and rough estimates of the thermal conductivity", "method": {"name": "Christoffel's equation for sound, starting from the crystal as relaxed in LAK", "program": "VASP 6.6.1", "in_general": "The elastic constants, from strained cells in the ground state's own method, give the speeds and the Debye temperature. Cahill's model gives the conductivity of a glass, and Slack's formula a rough one for the crystal, with no scattering calculated and the anharmonicity guessed from Poisson's ratio. In our test on 51 measured crystals, with r²SCAN's elastic constants, Slack's was typically off by a factor of 2.6, either way. The ground state's own program gives the stresses. Our own scripts fit the elastic constants to them, and apply the published formulas."}, "values": {"longitudinal_sound_speed_of_a_polycrystal_in_km/s": null, "shear_sound_speed_of_a_polycrystal_in_km/s": null, "Debye_mean_of_the_sound_speeds_in_km/s": null, "highest_sound_speed_in_any_direction_in_km/s": null, "lowest_sound_speed_in_any_direction_in_km/s": null, "acoustic_impedance_of_a_polycrystal_in_MRayl": null, "Debye_temperature_from_the_elastic_constants_in_K": null, "least_lattice_thermal_conductivity_at_300_K_by_Cahill's_model_in_W/(m_K)": null, "lattice_thermal_conductivity_at_300_K_by_Slack's_formula_in_W/(m_K)": null}, "structure": {"cell": {"a": 12.393, "b": 9.013, "c": 9.167}, "sites": [["Ba", "8d", 0.1765, 0.0074, 0.1179], ["Bi", "4c", 0.4819, 0.25, 0.971], ["Fe", "4c", 0.4041, 0.25, 0.3243], ["S", "4c", 0.0042, 0.25, 0.9742], ["S", "4c", 0.2268, 0.25, 0.3812], ["S", "4c", 0.288, 0.25, 0.8731], ["S", "8d", 0.0572, 0.5478, 0.6798]], "relaxed_in": "LAK", "starting_structure": "a measured one from the Crystallography Open Database"}, "notes_on_the_results": {"notes": ["Sound, from the elastic constants by VASP's LAK: not settled, since a strained cell's calculation failed."]}, "run_times": {"this_calculation": ["The learned potential PET-OMat, finite-difference Hessian to precondition DFT's relaxation, 2 runs (72 atoms): 28 s each on 4 vCPUs (AMD EPYC).", "VASP, LAK relaxation in a fixed cell for the elastic constants, unfinished (72 atoms, 12 k-points, spin-polarised): 10 h on 32 vCPUs (AMD EPYC).", "Together these used 320 vCPU-hours."]}}